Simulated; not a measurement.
{"formula": "C14H8N2O2", "space_group": "P2_1/c", "property": "relaxed structure and formation energy", "method": {"name": "r²SCAN+rVV10", "program": "dft", "known_error": "On molecular and organic crystals with hydrogen in our tests, none with a Hubbard U, it put 14 formation energies 0.1 eV per atom below their measured enthalpies, and made volumes 5% too small, on average. Its competing phases and elements may have used any of our builds. Put on one zero, their energies agreed within 0.13 meV per atom in nine of ten, but about one magnetic run in fifty ended in another state."}, "notes": ["The hull is built from a list of measured and predicted phases of these elements, in the same method. Most of those were relaxed by a learned potential and then loosely by DFT, which in a few left the potential's cell as it was.", "The formation energy leaves out zero-point energy, which matters with so much hydrogen.", "The cohesive energy is relative to free atoms, and not to free molecules.", "An organic compound can lie far above the hull and still keep, since its bonds change only over high barriers.", "The groups are judged by their atoms' distances, and leave out bonds to metals.", "A label such as C1 counts that element's sites, in the structure's order.", "The formation energy is relative to graphite, H₂ molecules, O₂ molecules and N₂ molecules.", "Our list of phases has no other structure of this formula, so none was compared.", "In a crystal of molecules, the gap in r²SCAN+rVV10 was typically 35 to 45% narrower than by G₀W₀ in our tests."], "values": {"formation_energy_eV_per_atom": -0.07, "energy_above_hull_meV_per_atom": 266, "cohesive_energy_eV_per_atom": 5.53, "band_gap_eV": 2.65, "gap_is_direct": false, "least_direct_gap_eV": 2.84, "density_g_per_cm3": 1.55, "volume_Å3_per_atom": 9.75, "magnetic_order": "none", "covalent_groups_of_non_metals_per_formula_unit": {"C14H8N2O2": 1}, "dimensions_of_bonding": 0, "is_polar": false, "nearest_neighbours_Å": {"C–H": 1.08, "C–N": 1.3, "C–O": 1.36}, "neighbours": {"C1, C2, C4 and C5": "1 H at 1.08 Å and 2 C at 1.38 to 1.40 Å (C–C–C 115 to 122°)", "C3": "1 N at 1.30 Å, 1 O at 1.36 Å and 1 C at 1.44 Å", "C6": "1 O at 1.37 Å and 2 C at 1.38 and 1.40 Å", "C7": "1 N at 1.38 Å and 2 C at 1.39 and 1.40 Å", "H1, H2, H3 and H4": "1 C at 1.08 Å", "O": "2 C at 1.36 and 1.37 Å (104° apart)", "N": "2 C at 1.30 and 1.38 Å (104° apart)"}, "lowest_mixture_of_other_formulas": [{"formula": "C", "share_of_atoms": 0.519}, {"formula": "NH3·H2O", "space_group": "Pbca", "share_of_atoms": 0.269, "formation_energy_eV_per_atom": -0.675}, {"formula": "NH4CH2O2N", "space_group": "Ibam", "share_of_atoms": 0.211, "formation_energy_eV_per_atom": -0.731, "structure_is_from": "the Materials Project"}], "energy_above_that_mixture_meV_per_atom": 266}, "structure": {"cell": {"a": 4.572, "b": 16.033, "c": 8.037, "beta": 120.59}, "sites": [["C", "4e", 0.0284, 0.1971, 0.2993], ["C", "4e", 0.0838, 0.1584, 0.4696], ["C", "4e", 0.1461, 0.0267, 0.0459], ["C", "4e", 0.1347, 0.5978, 0.0315], ["C", "4e", 0.2443, 0.676, 0.3804], ["C", "4e", 0.4047, 0.578, 0.212], ["C", "4e", 0.465, 0.6149, 0.3845], ["H", "4e", 0.0938, 0.5689, 0.8997], ["H", "4e", 0.2037, 0.2447, 0.3086], ["H", "4e", 0.3054, 0.1758, 0.606], ["H", "4e", 0.2796, 0.705, 0.511], ["O", "4e", 0.3434, 0.0208, 0.242], ["N", "4e", 0.245, 0.0802, 0.9632]], "relaxed_in": "r²SCAN+rVV10", "before_relaxation": {"source": "a measured one from the Crystallography Open Database", "space_group": "P2_1/c", "cell": {"a": 4.627, "b": 16.48, "c": 8.097, "beta": 120.4}, "sites": [["C", "4e", 0.0023, 0.195, 0.2968], ["C", "4e", 0.06, 0.1572, 0.4644], ["C", "4e", 0.145, 0.0263, 0.047], ["C", "4e", 0.1509, 0.597, 0.0363], ["C", "4e", 0.2627, 0.6744, 0.3804], ["C", "4e", 0.414, 0.5777, 0.2144], ["C", "4e", 0.4759, 0.6136, 0.383], ["H", "4e", 0.1157, 0.5711, 0.9227], ["H", "4e", 0.1511, 0.2366, 0.3049], ["H", "4e", 0.249, 0.173, 0.5828], ["H", "4e", 0.2986, 0.7, 0.4944], ["O", "4e", 0.3369, 0.0204, 0.2396], ["N", "4e", 0.2379, 0.0793, 0.9639]]}}, "measured": ["Measured at 163 K: a = 4.627 Å, b = 16.480 Å, c = 8.097 Å and β = 120.40° (Fitchett et al., Organic & biomolecular chemistry, 2005; COD 7150050). The relaxed volume is 4.8% smaller. In the measured cell, the relaxed fractional coordinates put every atom but H within 0.12 Å of its measured place, and every H within 0.27 Å. A measured place of H is often rough, above all where it was found with X-rays, which hardly see H and put it too near the atom that it is bonded to."], "notes_on_the_results": {"notes": ["DFT reaches this structure both by itself and after a learned potential has taken the relaxation's first steps. No distortion of lower symmetry was looked for, except any that an order of spins or orbitals brings, so the crystal may be unstable against one.", "The strongest bonds, judged by their lengths, form separate C₁₄H₈O₂N₂ groups, and the shortest contact between those is H–H at 2.20 Å. Between atoms other than H it is C–C at 3.22 Å.", "No moments survive from a start with parallel spins.", "The band gap is indirect, from the zone-boundary point k = (0.5, 0, 0) to a point near k = (0.01, 0, 0.39). The least direct gap lies at a point near k = (0.39, 0, 0). Here k is in the reciprocal axes of the conventional cell."]}, "run_times": {"relaxation_and_ground_state": ["The learned potential PET-MAD, first guess at the structure, which DFT may not use (52 atoms): 27 s on 4 vCPUs (AMD EPYC).", "r²SCAN+rVV10 single point, 2 runs (52 atoms, spin-polarised): 13 s (16 k-points) and 15 s (20 k-points) on 16 vCPUs (Intel Xeon).", "r²SCAN+rVV10 relaxation, 4 runs (52 atoms): from 19 s (16 k-points, 13 steps) to 33 s (80 k-points, 2 steps) on 16 vCPUs, summing to 98 s.", "r²SCAN+rVV10 single point with band energies, 3 runs (52 atoms, 20 k-points): from 9 s (bands at 41 k-points) to 21 s (bands at 68 k-points) on 16 vCPUs, summing to 48 s.", "Together these used 48 vCPU-minutes."]}}